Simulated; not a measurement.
{"formula": "La3AlTe6", "space_group": "Cmc2_1", "property": "band gap", "method": {"name": "HSE06, without phonons or spin–orbit coupling, but for the values that name the coupling", "program": "dft", "known_error": "In our tests on 150 semiconductors to which it gave 1 to 4 eV, HSE06 missed the measured gap by 0.3 eV on average, and was up to about 1 eV too narrow in ionic ones."}, "notes": ["The change that spin–orbit coupling makes to the gap is from HSE06 made self-consistent with it.", "HSE06's band edges weren't searched for again with the coupling, so its gap with that may really be narrower.", "In our tests on 16 gaps under 4 eV, HSE06 with the coupling was 0.2 eV narrower than measured on average, and it can be 1 eV narrower in an ionic crystal.", "Coordinates of k are in the reciprocal axes of the conventional cell."], "caution": "The crystal's structure or ground state is in some doubt; see the notes after the results.", "structure": {"cell": {"a": 12.517, "b": 15.355, "c": 7.452}, "sites": [["La", "4a", 0, 0.0986, 0], ["La", "8b", 0.1807, 0.4026, 0.1063], ["Al", "4a", 0, 0.2975, 0.647], ["Te", "4a", 0, 0.2789, 0.2981], ["Te", "4a", 0, 0.458, 0.7836], ["Te", "8b", 0.1626, 0.0357, 0.3024], ["Te", "8b", 0.1676, 0.2359, 0.8146]], "relaxed_in": "r²SCAN+rVV10", "starting_structure": "a calculated one from the Alexandria database"}, "values": {"band_gap_eV": 1.77, "gap_type": "indirect", "valence_top_at": "Γ", "conduction_bottom_at": "zone-boundary point k = (0, 1, 0)", "least_direct_gap_eV": 1.87, "least_direct_gap_at": "zone-boundary point k = (0, 1, 0)", "band_gap_with_spin_orbit_eV": 1.56, "least_direct_gap_with_spin_orbit_eV": 1.72}, "ground_state": {"method": "r²SCAN+rVV10", "program": "dft", "energy_above_hull_meV_per_atom": 30, "band_gap_eV": 1.48, "band_gap_with_spin_orbit_eV": 1.31, "magnetic_order": "none"}, "notes_on_the_results": {"notes": ["The remaining notes are on the crystal's structure and ground state.", "The ground state's band edges weren't searched for again with spin–orbit coupling, so its gap with that may be too wide."]}, "run_times": {"this_property": ["HSE06 single point with band energies (20 atoms, 16 k-points, bands at 2 k-points): 63 s on 32 vCPUs (AMD EPYC).", "HSE06 single point (20 atoms, 8 k-points): 23 s on 32 vCPUs (AMD EPYC).", "HSE06+SOC single point (20 atoms, 8 k-points): 2.2 min on 32 vCPUs (AMD EPYC).", "Together these used 1.9 vCPU-hours."]}}